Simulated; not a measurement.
{"formula": "Sc3Pd2Al7", "space_group": "R-3m", "property": "optical response and colour of a metal", "method": {"name": "r²SCAN", "program": "dft", "known_error": "In our tests on 21 metals, its reflectance near 633 nm missed the measured one by 4 percentage points in the median, but by 19 to 28 in copper, TiN and AuAl₂, and in an earlier test by 38 in VN."}, "notes": ["The spectrum is that of independent particles, without local fields or spin–orbit coupling. The free electrons' damping isn't calculated, but taken as 0.1 eV. The transitions between bands are smeared by 0.1 eV, and their lifetimes, which would smooth peaks and dips, are left out.", "A reflectance is a flat surface's at normal incidence, and the colour is that of its mirror reflection in daylight. They and ε are means over polarisations. The film is free-standing and has that mean ε, and the sunlight is AM1.5G. The sphere is far smaller than the wavelength, and a value for a range is a mean over photon energy.", "The lowest plasmon is taken as the first energy at which ε₁ rises through zero with an ε₂ under 2, or under 5 if that zero is sharp. The strongest peak of energy loss can lie far higher. Over 8 eV ε₁ often grazes zero, so the plasmon can be many eV wide, and another zero could have counted. Its energy hasn't been tested against measurement."], "values": {"unscreened_plasma_energy_of_free_electrons_eV": 4.14, "least_unscreened_plasma_energy_over_polarisations_eV": 3.03, "polarisation_of_plasmon_and_onset": "across c", "lowest_plasmon_eV": 15.44, "interband_onset_eV": null, "reflectance_percent": {"450 nm": 51, "550 nm": 52, "633 nm": 52, "650 nm": 52}, "permittivity_at_633_nm": {"ε1": 2.5, "ε2": 20}, "interband_ε2": {"0.5 eV": 65, "0.75 eV": 33, "1 eV": 21, "1.25 eV": 18, "1.5 eV": 18, "2 eV": 20, "3 eV": 15, "5 eV": 8.4}, "colour_CIELAB": {"L*": 77, "a*": 0, "b*": 0, "C*": 1}, "sunlight_absorbed_by_an_opaque_piece_percent": 43, "daylight_through_a_10_nm_film_percent": 23, "width_of_hyperbolic_range_eV": 0.0, "absorption_of_a_small_sphere_in_water_um2_per_um3": {"400 to 700 nm": 14, "700 to 1350 nm": 6.9}, "mean_interband_ε2_from_800_to_2500_nm": 27}, "structure": {"cell": {"a": 5.325, "c": 25.335}, "sites": [["Sc", "3a", 0, 0, 0], ["Sc", "6c", 0, 0, 0.1449], ["Pd", "6c", 0, 0, 0.3349], ["Al", "3b", 0, 0, 0.5], ["Al", "18h", 0.1638, 0.8362, 0.2522]], "relaxed_in": "r²SCAN", "starting_structure": "a calculated one from the Alexandria database"}, "ground_state": {"method": "r²SCAN", "program": "dft", "energy_above_hull_meV_per_atom": 25, "magnetic_order": "none"}, "notes_on_the_results": {"notes": ["The free electrons' plasma energy is 4.14 eV (4.6 across c and 3.0 along c). The plasmon is given for light polarised across c, where the crystal conducts best. That polarisation's ε₁ first rises through zero at 1.40 eV, but with an ε₂ of 13 that is too damped to count as a plasmon. The lowest zero that is sharp, or has little loss, is the plasmon at 15.44 eV.", "For light polarised across c, the ε₂ of the transitions between bands is already over 1 at 0.3 eV, the lowest energy that is looked at, so no onset is given. A clear window, in which it stays under 1 just above the plasmon, is looked for only where the plasmon lies under 5 eV.", "At 633 nm, depending on the polarisation, it reflects 50% across c and 55% along c, a contrast of 5 points.", "Between 0.5 and 5 eV, a small sphere of it in water absorbs with its most prominent peak at 1.37 eV, where its cross-section for each volume is 9.0 μm² per μm³ and ε is −1.2 + 14i for the polarisation that absorbs most. By 5 eV that cross-section has risen further, to 61. The sphere's plasmon needs ε₁ near −3.5 and a small ε₂.", "From 2.79 eV to 3.62 eV, ε₁ is negative for one polarisation and positive for another, and that is the widest of several such stretches. But to count as hyperbolic it has to be larger in size than ε₂ in both, and no such range is 0.05 eV wide. Within that stretch it comes nearest at 3.30 eV, where ε is −1.5 + 15i across c and 1.7 + 17i along c."]}, "run_times": {"this_property": ["r²SCAN single point with independent-particle optics (12 atoms, 320 k-points, 134 bands, k·p interpolation between the k-points): 82 s on 4 vCPUs (AMD EPYC)."]}}